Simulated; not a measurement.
{"formula": "NbPd2Au6", "space_group": "C2/m", "property": "electric field gradients and quadrupole couplings", "method": {"name": "r²SCAN", "program": "our DFT code", "known_error": "These runs use's own PAW data, which differ from the ground state's."}, "notes": ["The gradients are for atoms at rest. Vzz is the tensor's principal value of largest size. A coupling is the size of eQVzz/h, for the isotope's tabulated quadrupole moment Q (Stone, IAEA, INDC(NDS)-0833, 2021). A site's number counts its element's sites in the structure's order.", "Spin–orbit coupling is left out, which can move the gradients at and beside Au. In our tests it moved some heavy elements' by next to nothing, and Bi's in Bi₂Se₃ by over half."], "caution": "Some of these results are doubtful; see the notes after them.", "values": {"sites": {"Nb": {"Vzz_1e21_V_per_m2": -3.27, "asymmetry": 0.36, "isotope": "93Nb", "quadrupole_coupling_size_MHz": 25.3, "highest_NQR_line_MHz": 4.18}, "Pd": {"Vzz_1e21_V_per_m2": -4.65, "asymmetry": 0.55, "isotope": "105Pd", "quadrupole_coupling_size_MHz": 74.2, "highest_NQR_line_MHz": 21.1}, "Au1": {"Vzz_1e21_V_per_m2": 6.25, "asymmetry": 0.39, "Vzz_axis": "along its bonds to Au and Nb", "isotope": "197Au", "quadrupole_coupling_size_MHz": 82.6, "highest_NQR_line_MHz": 42.3}, "Au2": {"Vzz_1e21_V_per_m2": 3.92, "asymmetry": 0.75, "Vzz_axis": "along its bonds to Nb and Pd", "isotope": "197Au", "quadrupole_coupling_size_MHz": 51.9, "highest_NQR_line_MHz": 28.3}, "Au3": {"Vzz_1e21_V_per_m2": -9.75, "asymmetry": 0.77, "Vzz_axis": "at 41° to its shortest bond (to Pd)", "isotope": "197Au", "quadrupole_coupling_size_MHz": 129, "highest_NQR_line_MHz": 70.6}}}, "structure": {"cell": {"a": 12.53, "b": 3.948, "c": 6.496, "beta": 108.91}, "sites": [["Nb", "2a", 0, 0, 0], ["Pd", "4i", 0.4496, 0, 0.6768], ["Au", "4i", 0.1089, 0, 0.6725], ["Au", "4i", 0.2183, 0, 0.3355], ["Au", "4i", 0.3383, 0, 0.9935]], "relaxed_in": "r²SCAN", "starting_structure": "a calculated one from the Alexandria database"}, "ground_state": {"method": "r²SCAN", "program": "our DFT code", "energy_above_hull_meV_per_atom": 49, "magnetic_order": "none"}, "notes_on_the_results": {"notes": ["By Löwdin's projections in our DFT code, Au1's d orbitals hold 9.72 electrons, and dxy + dx²−y² − (dxz + dyz)/2 − dz² is +0.06, with z along the axis of Vzz; Au2's d orbitals hold 9.71 electrons, and dxy + dx²−y² − (dxz + dyz)/2 − dz² is +0.05, with z along the axis of Vzz; Au3's d orbitals hold 9.66 electrons, and dxy + dx²−y² − (dxz + dyz)/2 − dz² is −0.05, with z along the axis of Vzz. These counts move charge from anions to cations, so they compare only between sites with like neighbours, and to about 0.03 electron. A positive imbalance makes Vzz more positive, but uneven p orbitals, which aren't counted, often outweigh it.", "The gradient at Pd is what is left of large parts that cancel. In our repeats of gradients over 0.3 × 10²¹ V/m² that passed our other checks, our DFT code's and VASP's sizes differed by over a quarter at 3 of 36 sites of Pd.", "The gradient at Au1, Au2 and Au3 is less sure than the known error says. Those of linear gold(I) were 11 to 38% too small, and those of square-planar gold(III) up to 1.9 mm/s off, most of all where the measured one is near zero.", "At Nb and Pd, a coarser mesh of k-points may change the gradient by up to a quarter, or by 0.04 × 10²¹ V/m² where it is small."]}, "run_times": {"this_property": ["Our DFT code, r²SCAN single point with electric field gradients (9 atoms, 3,087 k-points): 46 s on 16 vCPUs (Intel Xeon).", "Our DFT code, r²SCAN single point with electric field gradients on a coarser k-mesh as a check (9 atoms, 1,280 k-points): 2.0 min on 4 vCPUs (Intel Xeon).", "Our DFT code, r²SCAN single point (9 atoms, 640 k-points): 19 s on 16 vCPUs (AMD EPYC).", "Together these used 25 vCPU-minutes."]}}